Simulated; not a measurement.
{"formula": "KTe2F9", "space_group": "P-1", "property": "band gap under pressure", "method": {"name": "r²SCAN+rVV10, from cells of slightly less and more volume with the shape and atoms relaxed, at 0 K", "program": "dft", "known_error": "In our tests of r²SCAN on nine mostly stiff crystals without moments, the gap's dE/d ln V was on average 1.0 eV from the measured one and its dE/dP 7 meV per GPa, though a soft crystal's error per GPa can be many times that."}, "notes": ["Its molecules, chains or layers are only weakly bound to one another, so the modulus, and any slope per GPa, is rough.", "The slopes leave out spin–orbit coupling, which can change them.", "The remaining notes are on the crystal's structure and ground state.", "The gap of a halide in r²SCAN+rVV10 is typically 25 to 35% too narrow, by our tests."], "caution": "Some of these results are doubtful; see the notes after them.", "structure": {"cell": {"a": 4.608, "b": 9.14, "c": 9.312, "alpha": 108.12, "beta": 94.77, "gamma": 96.7}, "sites": [["K", "2i", 0.1222, 0.2636, 0.0391], ["Te", "2i", 0.1372, 0.4126, 0.6777], ["Te", "2i", 0.3755, 0.9606, 0.6927], ["F", "2i", 0.0698, 0.4185, 0.3442], ["F", "2i", 0.1436, 0.5902, 0.1856], ["F", "2i", 0.1406, 0.9581, 0.8596], ["F", "2i", 0.2103, 0.7304, 0.4604], ["F", "2i", 0.2285, 0.2355, 0.7509], ["F", "2i", 0.2688, 0.049, 0.4146], ["F", "2i", 0.3457, 0.5623, 0.8682], ["F", "2i", 0.3624, 0.8971, 0.1451], ["F", "2i", 0.4885, 0.2065, 0.2594]], "relaxed_in": "r²SCAN+rVV10", "starting_structure": "a calculated one from the Materials Project"}, "values": {"gap_slope_with_pressure_meV_per_GPa": 13.9, "gap_slope_with_log_volume_eV": -0.33, "least_direct_gap_slope_with_log_volume_eV": -0.07, "hydrostatic_bulk_modulus_GPa": 23.8}, "ground_state": {"method": "r²SCAN+rVV10", "program": "dft", "energy_above_hull_meV_per_atom": 0, "band_gap_eV": 5.18, "band_gap_with_spin_orbit_eV": 5.1, "magnetic_order": "none"}, "notes_on_the_results": {"notes": ["With 2% less and more volume (steps of 0.02 in ln V), and the shape and atoms relaxed, the pressure changes by +0.51 and −0.45 GPa, which is a bulk modulus of 23.8 GPa. Each 1% of volume changes a by 0.49%, b by 0.33% and c by 0.27%, and the angles too.", "The r²SCAN+rVV10 gap changes by +3 meV when squeezed and by −10 meV when stretched, so dE/d ln V is −0.33 eV and dE/dP is 13.9 meV per GPa. The two sides differ, so that slope is rough.", "The least direct gap changes by −3 meV when squeezed and by −5 meV when stretched, so its dE/d ln V is −0.07 eV and its dE/dP is 2.7 meV per GPa. The two sides differ, so that slope is rough.", "A slope of under 1 eV in the volume is within the method's error, so even its sign is unsure."]}, "run_times": {"this_property": ["r²SCAN+rVV10 relaxation in a fixed cell, 11 runs (24 atoms, 120 k-points): from 18 s (1 step) to 94 s (7 steps) on 16 vCPUs (AMD EPYC), summing to 8.9 min.", "r²SCAN+rVV10 single point with band energies, 3 runs (24 atoms): from 14 s (36 k-points, bands at 68 k-points) to 19 s (36 k-points, bands at 74 k-points) on 16 vCPUs (AMD EPYC), summing to 49 s.", "Together these used 2.6 vCPU-hours."]}}